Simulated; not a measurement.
{"formula": "RbH", "space_group": "Fm-3m", "property": "relaxed structure and ground state", "method": {"name": "PBE+D3", "program": "dft", "in_general": "The crystal is relaxed with density functional theory in a plane-wave PAW code, using PBE+D3, with spin. That is PBE, a GGA functional, with the D3(BJ) correction for dispersion forces. DFT starts from a learned potential's guess (PET-MAD or PET-OMat) where that lies near the starting structure, and from the starting structure too where the guess goes far. A few collinear magnetic orders are tried wherever a moment survives, and the relaxation keeps the starting symmetry unless such an order lowers it. All this is at 0 K, for perfectly ordered crystals, without zero-point energy, spin–orbit coupling or a Hubbard U."}, "structure": {"cell": {"a": 5.938}, "sites": [["Rb", "4a", 0, 0, 0], ["H", "4b", 0.5, 0.5, 0.5]], "relaxed_in": "PBE+D3", "starting_structure": "a measured one, of the deuterated compound, from the Crystallography Open Database", "before_relaxation": {"space_group": "Fm-3m", "cell": {"a": 6.026}, "sites": [["Rb", "4a", 0, 0, 0], ["H", "4b", 0.5, 0.5, 0.5]]}}, "values": {"volume_Å3_per_atom": 26.17, "density_g_per_cm3": 2.74, "formation_energy_eV_per_atom": -0.225, "band_gap_eV": 2.89, "least_direct_gap_eV": 2.89, "magnetic_order": "none"}, "measured": ["Measured at 298 K: a = 6.026 Å (Fahlquist et al., Journal of the American Chemical Society, 2011; COD 4106785). That crystal had deuterium in place of hydrogen. The relaxed volume is 4.3% smaller."], "notes_on_the_results": {"notes": ["Relaxed RbH: space group Fm-3m, 2 atoms in the primitive cell, 26.17 Å³ per atom, 2.74 g/cm³", "Neighbours: Rb has 6 H at 2.97 Å [RbH₆ octahedron]. H has 6 Rb at 2.97 Å.", "Formation energy: −0.225 eV per atom, from bcc Rb (space group Im-3m) and H₂ molecules.", "Magnetism: no moments survive from a start with parallel spins.", "Band gap (PBE+D3): 2.89 eV, direct, at L."]}, "run_times": {"this_calculation": ["PBE+D3 single point (2 atoms, 6×6×6 k-mesh, spin-polarised): 4 s on 4 vCPUs (Intel Xeon).", "PBE+D3 relaxation, 2 runs (2 atoms): 4 s (6×6×6 k-mesh, 5 steps) and 4 s (9×9×9 k-mesh, 2 steps) on 4 vCPUs (Intel Xeon).", "PBE+D3 single point with band energies, 2 runs (2 atoms, 6×6×6 k-mesh): 3 s (bands at 47 k-points) and 3 s (bands at 3 k-points) on 4 vCPUs (Intel Xeon).", "s-dftd3, D3 dispersion energies at several volumes (2 atoms): 1 s on 4 vCPUs (AMD EPYC).", "Together these used 76 vCPU-seconds."]}}